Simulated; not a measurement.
{"formula": "Dy2Ni12P7", "space_group": "P-6", "property": "plasma frequency and Fermi velocity", "method": {"name": "r²SCAN", "program": "Our DFT code and BoltzTraP2 26.3.1", "known_error": "In our tests on 28 metals, its plasma frequencies missed the measured ones by 13% in the median and were mostly too high, most of all in the magnets Fe and FeSn, at 1.7 and 2.6 times the measured."}, "notes": ["BoltzTraP2 interpolated the bands from 120 irreducible k-points. The sums over the Fermi surface are at 300 K, without spin–orbit coupling. The plasma frequency is Drude's, unscreened. All electrons are taken to have one mean free path λ, which isn't calculated. Correlations that make electrons heavier are left out.", "The remaining notes are on the crystal's structure and ground state.", "Dy is calculated as trivalent, with its 4f electrons held in the core, so their moment and levels are left out. Its PAW file is pslibrary's, regenerated with an added f projector that was set by agreement with VASP."], "structure": {"cell": {"a": 8.97, "c": 3.666}, "sites": [["Dy", "1a", 0, 0, 0], ["Dy", "1d", "1/3", "2/3", 0.5], ["Ni", "3j", 0.0999, 0.3947, 0], ["Ni", "3j", 0.3927, 0.2108, 0], ["Ni", "3k", 0.0477, 0.764, 0.5], ["Ni", "3k", 0.5462, 0.1192, 0.5], ["P", "1e", "2/3", "1/3", 0], ["P", "3j", 0.0738, 0.6293, 0], ["P", "3k", 0.2629, 0.0385, 0.5]], "relaxed_in": "r²SCAN", "starting_structure": "a calculated one from the Materials Project"}, "values": {"plasma_frequency_eV": 1.89, "rms_fermi_velocity_1e5_m_per_s": 1.86, "resistivity_times_mean_free_path_1e-16_ohm_m2": 28.8, "lowest_plasma_frequency_eV": 1.19, "highest_plasma_frequency_eV": 2.82, "resistivity_times_mean_free_path_along_best_axis_1e-16_ohm_m2": 14.2, "resistivity_times_mean_free_path_along_worst_axis_1e-16_ohm_m2": 59.7}, "ground_state": {"method": "r²SCAN", "program": "our DFT code", "energy_above_hull_meV_per_atom": 0, "magnetic_order_without_4f_moments": "none"}, "notes_on_the_results": {"notes": ["The plasma frequency is 1.19 eV in the ab plane and 2.82 along c, with a root mean square of 1.89. On their own k-mesh, these sums have 0.48 states per eV and atom at the Fermi level.", "The resistivity times λ is 59.7 × 10⁻¹⁶ Ω m² in the ab plane and 14.2 along c, with a harmonic mean of 28.8."]}, "run_times": {"this_property": ["Our DFT code, r²SCAN single point with band energies, 3 runs (21 atoms, 275 k-points): from 21 s (bands at 42 k-points) to 1.8 min (bands at 320 k-points) on 16 vCPUs (AMD EPYC), summing to 2.6 min.", "BoltzTraP2, band interpolation and Boltzmann transport, 2 runs (21 atoms, 8 bands): 4 s (42 irreducible k-points) and 4 s (120 irreducible k-points) on 4 vCPUs (AMD EPYC).", "Together these used 43 vCPU-minutes."]}}